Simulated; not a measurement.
{"property": "charge levels of a point defect", "host": "zinc-blende InP", "formula": "InP", "space_group": "F-43m", "defect": "Se on a site of P", "symbol": "Se_P", "method": "The defects' values and the gaps are calculated by DFT, and not measured. The main ones are the hybrid HSE06's, with r²SCAN's beside them where those were obtained. The program is the DFT code, a plane-wave PAW code, at 420 eV, with one mean-value k-point in each supercell. In every functional the cell is held at r²SCAN's lattice, and the host's sites and the distances between them are r²SCAN's. At each charge r²SCAN relaxed many starts in the small cell (sites, bonds made or broken, spins and random moves), and the best of those in the main cell. HSE06 then relaxed the best few at the charges that might be stable, with further starts where a carrier might settle on one atom. In the main cell the lowest states' energies add r²SCAN's change from that k-point to a 2×2×2 mesh. Charged cells have Kumagai and Oba's correction (Phys. Rev. B 89, 195205), by our own code, with the static permittivity. Band edges are the perfect crystal's in the same functional, a hybrid's from a coarse mesh plus r²SCAN's change to a fine one, and they aren't shifted to the measured gap. As a check of the size, r²SCAN's lowest structures were relaxed again in the large cell. There is no spin–orbit coupling, dispersion term or vibrational energy. Each run's spin is collinear and fixed. Open shells with no net spin were tried only on dangling bonds in a covalent crystal, or where some moments had turned over by themselves. Holes on separate anions were mostly tried only with parallel spins, so their net spin is undecided.", "known_error": "Against 60 measured levels of pairs, most of them in Si and none a deep one in an oxide, this method's HSE06 missed by 0.09 eV on average and by at most 0.42, so close levels or spins may be in the wrong order, and 14 of the 60 came out metastable or at or beyond a band's edge. Against 18 measured binding energies HSE06 missed by 0.21 eV on average and by at most 0.74, nearly always binding too strongly. Other functionals' values weren't checked against measurements. Levels in wide-gap oxides and nitrides are probably less sure, since they move with the share of exact exchange. The large cell moved about 95% of r²SCAN's levels and bindings by 0.09 eV or less, though it tends to move a layered host's further. Searching 61 defects again, with three times the random moves, found a lower state in HSE06 for 5 of them, by 0.2 to 0.5 eV, and at 7 of 183 stable charges.", "definitions": "Each charge has the lowest sites, shape and spin that were found for it, so a level may join states on unlike sites. Levels are thermodynamic. Stable charges, structures and unlabelled values are HSE06's. A level at or just beyond an edge is of a localised state, and may lie inside the real gap, above all where HSE06's is too narrow. Another functional's values are for the same charges, from its own valence band, and may lie outside its own gap. They're left out where no such state was obtained in it, or its lowest isn't counted. A state isn't counted if a carrier has over 30% of its weight spread on the far half of the atoms, so shallow, hydrogen-like levels are missing, and such a donor or acceptor shows as charged across the gap. Nor is one in which the host breaks down at an extreme charge, by joining its anions with more holes than the parts bring or by further atoms leaving their sites, though most that have a milder charge's shape do count, as do most pairs with v_O at +2. Such states weren't searched in full. A state's energy is its cell's less the perfect cell's, with its electrons exchanged at the valence band's top and no reservoir for its atoms. Its nearest atoms are in Å from its middle. An atom's moment is the spin in its share of the cell, which can be a neighbour's dangling bond's. A small v is a vacancy.", "notes_with_values_in_HSE06_unless_they_name_another_method": [], "band_gap_eV": {"HSE06": 1.35, "r2SCAN": 1.03}, "stable_charges_in_HSE06": [1], "charge_transition_levels": [], "states": [{"method": "HSE06, with r²SCAN's change to the finer mesh in its energy", "charge": 1, "stable_for_fermi_levels_eV": [0.0, 1.35], "net_spin_μB": 0, "structure": "One Se lies on a 4-fold site of P, with 4 In at 2.73 to 2.74 Å.", "energy_eV": {"HSE06": -4715.803}, "of_which_Kumagai_Oba_correction_eV": 0.106, "nearest_atoms": ["Se 0.00 0.00 0.00", "In 1.57 -1.58 1.58", "In -1.58 1.58 1.58", "In -1.58 -1.58 -1.58", "In 1.58 1.58 -1.58"]}], "search": {"charges_tried": [-1, 0, 1, 2, 3], "r2SCAN_relaxations_in_the_small_cell": 250, "r2SCAN_relaxations_in_the_main_cell": 13, "HSE06_relaxations": 1}, "host_crystal": {"lattice": "relaxed in r²SCAN", "primitive_cell_Å": ["2.9536 -2.9536 0.0000", "-2.9536 0.0000 -2.9536", "2.9536 2.9536 0.0000"], "atoms_Å": ["In 0.0000 0.0000 0.0000", "P 1.4768 -1.4768 -1.4768"], "static_permittivity_in_r2SCAN_xx_yy_zz": [12.7, 12.7, 12.7], "supercells": {"small": {"atoms": 64, "nearest_image_Å": 11.8}, "main": {"atoms": 216, "nearest_image_Å": 17.7, "matrix": [[-3, -6, -3], [-3, 0, 3], [-3, 0, -3]], "k_point": [0.23, -0.23, -0.25]}, "large": {"atoms": 512, "nearest_image_Å": 23.6}}}, "run_times": ["search of many r²SCAN relaxations, four at a time, in the small cell, 5 runs (64 atoms): 374 to 1,722 s each on 16 vCPUs (AMD EPYC).", "r²SCAN relaxation, in the main cell, 14 runs: 4 to 13 s each on one H100.", "HSE06 band edges, in the primitive cell (2 atoms): 10 s on 32 vCPUs (AMD EPYC).", "r²SCAN band edges, in the primitive cell, 2 runs (2 atoms): 5 to 24 s each on 32 vCPUs (AMD EPYC).", "HSE06 relaxation, in the main cell, 2 runs: 12 to 15 s each on one H100.", "r²SCAN single point, in the main cell on 2×2×2 k-points, 5 runs: 9 s each on one H100.", "r²SCAN single point, in the main cell: 5 s on one H100.", "r²SCAN relaxation, in the large cell, 2 runs: 12 to 19 s each on one H100."]}